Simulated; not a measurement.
{"formula": "Fe(SeO4)F", "space_group": "C2/c", "property": "magnetic ordering temperature, exchange couplings and magnons", "method": {"name": "r²SCAN+U (U = 2.5 eV on Fe) fit to collinear orders' energies, with a classical Monte Carlo", "program": "The DFT code and UppASD 6.0.2", "known_error": "On oxides and fluorides with a U it was mostly too low, and came within a quarter of the measured ordering temperature for 7 of 9 in our first test but only 1 of 11 in a second, where it gave 0.1 to 2 times the measured one, and it was far too high for a ferromagnetic iodide."}, "notes": ["These values belong to the calculated collinear order, which may well not be the real one, and another order would have others.", "The couplings are from the energies of collinear orders, with the relaxed crystal held. 20 runs were made, in cells of up to 28 atoms. The k-meshes have 30 to 63 points.", "The model leaves out anisotropy, which can hold a collinear order against a small gain.", "The Curie–Weiss temperature is much rougher than an ordering temperature, and can have the wrong sign where couplings compete.", "A coupling's neighbours are the number of such pairs that an atom of its first site has, on average.", "With the same couplings, quantum spins S would have mean-field and Curie–Weiss temperatures (S + 1)/S times as large as these classical ones.", "With a U the couplings and magnons may still be too strong. Classical spins order too low, which can hide that in the temperature.", "The remaining notes are on the crystal's structure and ground state.", "In our tests on oxides, the gap in r²SCAN with a U missed measured ones by 0.5 eV on average, and was about as often too wide as too narrow.", "r²SCAN+U can choose the wrong magnetic order, or give one to a crystal that really has none."], "caution": "Some of these results are doubtful; see the notes after them.", "structure": {"cell": {"a": 7.587, "b": 7.308, "c": 7.513, "beta": 120.13}, "sites": [["Fe", "4a", 0, 0, 0], ["Se", "4e", 0, 0.3881, 0.25], ["O", "8f", 0.0185, 0.2639, 0.4416], ["O", "8f", 0.1975, 0.4757, 0.8385], ["F", "4e", 0, 0.9303, 0.25]], "relaxed_in": "r²SCAN+U (U = 2.5 eV on Fe)", "starting_structure": "a calculated one, made by putting other elements into a structure from the Materials Project or the Crystallography Open Database and relaxing it with the learned potential PET-OMat"}, "values": {"neel_temperature_K": 86, "mean_field_temperature_K": 215, "curie_weiss_temperature_K": -259, "model_keeps_the_order": false, "magnon_bandwidth_meV": null, "mean_spins_with_what_they_induce_μB": {"Fe": 5.0}, "chief_couplings": [{"pair": "Fe–Fe", "distance_Å": 3.76, "neighbours": 2, "spins": "opposed", "J_meV": -21.7}, {"pair": "Fe–Fe", "distance_Å": 5.25, "neighbours": 4, "spins": "parallel", "J_meV": -1.2}, {"pair": "Fe–Fe", "distance_Å": 5.27, "neighbours": 2, "spins": "opposed", "J_meV": -2.4}, {"pair": "Fe–Fe", "distance_Å": 6.56, "neighbours": 2, "spins": "opposed", "J_meV": -6.3}, {"pair": "Fe–Fe", "distance_Å": 7.31, "neighbours": 2, "spins": "parallel", "J_meV": -0.1}, {"pair": "Fe–Fe", "distance_Å": 7.46, "neighbours": 2, "spins": "opposed", "J_meV": -0.09}, {"pair": "Fe–Fe", "distance_Å": 7.51, "neighbours": 2, "spins": "parallel", "J_meV": -0.34}, {"pair": "Fe–Fe", "distance_Å": 7.54, "neighbours": 2, "spins": "parallel", "J_meV": -0.07}]}, "ground_state": {"method": "r²SCAN+U", "program": "dft", "energy_above_hull_meV_per_atom": 0, "magnetic_order": "antiferromagnetic"}, "notes_on_the_results": {"notes": ["They are fitted to E = −Σ J e·e over pairs of unit vectors, so a positive J favours parallel spins. There are 10 couplings, out to 7.5 Å, which take in those of longer bonds. Of the couplings, 2 are too small to tell from none, and taken as none. The fit misses the energies by 0.03 meV per spin, where those energies span 61 meV per spin.", "All of one atom's couplings add up to: Fe +55.3 meV. In such a sum each counts as positive where it favours this order. In the model, parallel spins lie 61 meV per spin above this order, with the structure held.", "Cooled in UppASD, the model ends in a spiral or canted state, 0.08 meV per spin below this order. That gain is 0.3% of the cooled state's energy. In that state the Fe–Fe pairs at 5.25 Å that are parallel in this order have a mean cosine of +0.38, and the Fe–Fe pairs at 5.27 Å that are opposed in this order have a mean cosine of −0.38.", "In a classical Monte Carlo (UppASD) the cooled state orders at 86 K, against 215 K in mean field. That state isn't the collinear order that was calculated, but is nearly level with it and has no net moment either, so its temperatures are taken for the crystal's. In one direction its order has next to no stiffness, since its layers or chains are hardly coupled or since couplings cancel, and a lone layer or chain of such spins never quite orders. So the Monte Carlo's figure is only an estimate: the temperature at which the order spreads across the finite sample that was simulated, or across one of its layers. Whether and where the real crystal orders would depend on its anisotropy and on quantum fluctuations, which are left out."]}, "run_times": {"this_property": ["r²SCAN+U single point, 19 runs (spin-polarised): from 7 s (14 atoms, 63 k-points) to 18 s (28 atoms, 30 k-points) on 16 vCPUs (AMD EPYC), summing to 4.3 min.", "r²SCAN+U single point (14 atoms, 63 k-points, spin-polarised): 15 s on 4 vCPUs (AMD EPYC).", "UppASD, classical Heisenberg Monte Carlo temperature scan with the model's ground state (4 spins and 36 couplings per cell, supercells of some thousands of spins): 1.9 min on 16 vCPUs (AMD EPYC).", "Together these used 1.7 vCPU-hours."]}}